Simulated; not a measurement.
{"about": "The threshold displacement energy is the least kinetic energy that one atom of a crystal has to be given for a defect to be left behind. It decides which ions and electrons damage the crystal in plasma etching, ion implantation and electron microscopy, and it depends strongly on the direction of the kick.", "case": "N, bonded to 4 Ga, in GaN (wurtzite structure), kicked in one direction (random direction 6, along [0.45 −1 0.55 0.56], 32° from pointing at a bonded neighbour)", "series": ["Displacing N, bonded to 4 Ga, in GaN (wurtzite structure), as the kick's direction (indexed in hexagonal axes) changes", "Displacing an atom X, bonded to 4 A, in crystals AX of the wurtzite structure, with the kick's direction fixed (random direction 6, along [0.45 −1 0.55 0.56], 32° from pointing at a bonded neighbour), as the crystal changes"], "method": "Born–Oppenheimer molecular dynamics in r²SCAN, in VASP (plane waves to 400 eV, the PAW files Ga_d_GW, N_GW_new, the Γ point alone, no spin, and Gaussian smearing of 0.1 eV), in a cell of 192 atoms at the lattice constants of r²SCAN. One atom of the relaxed crystal is given the kick, and our own velocity Verlet integrator moves the atoms on VASP's forces. Friction on the half of the atoms that lie farthest from the kick stands in for the rest of the crystal. A trajectory ends once every atom is back on a site of its own element, though not necessarily its first one, or once the damage has stopped changing. What is left is then relaxed, and counts as damage if an atom is still out of place and the cell lies over 0.5 eV above the perfect one. The kick is raised in strides of 20%, or more while no atom gets far, and the first stride that leaves damage is halved. Where an atom first went over 1.8 bonds and came back, at under two thirds of the threshold, the kicks 9.5% on either side are tried too. In this direction the damage was watched three times as long as in others, since that of one kick had healed, or seemed to change, after the usual time.", "limits": "The nuclei are classical and start at rest, with no thermal or zero-point motion, which would blur the threshold. The electrons stay in their lowest state without spin, so excited states and doping play no part. The cell as a whole is neutral, though a vacancy and an interstitial in it can take opposite charges. Damage counts as lasting if it's still there at the end, however small the barrier to its healing, so much of it may not survive at room temperature. A stronger kick doesn't always leave more damage, and a narrow window of damage can be missed between the kicks that were tried, or below them.", "tests_of_the_method": "The cell's size, the friction and the rules for ending a trajectory were tested without DFT, on 180 thresholds in eight classical models of Si, diamond, SiC, GaN, CdTe, quartz and MgO, against longer runs in cells of about 4,000 atoms with no friction, and with the damage relaxed in both. Of the thresholds for any damage, 60% were the same and 86% within 20%, but 8% differed by over a factor of 1.5, and those for a vacancy and an interstitial did about as well. In the same models a search in steps of 9.5% found a lower window of damage in a tenth of the cases, a median 30% lower. The PAW files' errors at short range are from two free atoms' energy in r²SCAN, in VASP at 400 eV, less that with all electrons, in PySCF. Of 24 relaxed vacancy–interstitial pairs that were drawn at random (in Al2O3, AlN, GaAs, Ge, MgO, Si3N4, SiC, SiGe, SiO2), and run for 0.5 ps at about 250 K, 24 lasted. ", "lab_check": "In tetrahedral semiconductors this method passed its check against measurements. It sets r²SCAN's least threshold for a vacancy and an interstitial, over 10 to 16 directions, against one study's least threshold for each atom, as measured by irradiation with electrons: Si in Si, 10.4 against 12.9 eV (−19%, Loferski and Rappaport, Phys. Rev. 111, 432 (1958)); Ge in Ge, 9.52 against 14.5 eV (−34%, Loferski and Rappaport, Phys. Rev. 111, 432 (1958)); C in diamond, 31.1 against 35 eV (−11%, Phys. Rev. B 14, 3690 (1976)); C in SiC (3C), 18 against 21 eV (−14%, Limoge, C. R. Physique 9, 370 (2008)); As in GaAs, 10.4 against 10 eV (+4%, Barry et al., IEEE Trans. Nucl. Sci. 37, 1726 (1990)); P in InP, 10.4 against 8 eV (+30%, Massarani and Bourgoin, Phys. Rev. B 34, 2470 (1986)); Ga in GaN, 23.7 against 19 eV (+25%, IEEE Trans. Nucl. Sci. (2002)). The median error is 19%, against a pass mark of 25%. Of the 13 pairs whose measured values differ by a factor of 1.5 or more, 11 are in the right order, against a mark of 80%, and the error in their log ratios is 32% of those ratios' size, against a mark of 50%. Our rule for an empty site was changed after InP's first results had been seen. That is 7 of the 14 atoms that were planned, and the rest were left out for their cost and their little use in chips. Indium in InP wasn't among them, as its two measurements disagree (3 to 4 eV, and 6.7), but our 10.4 eV is at least 55% over both, and with 6.7 the pairs' order would just miss its mark. Our damage may be among any element and has to last only a picosecond or less, whereas a measurement is put down to one element, and sees only defects that last far longer.", "crystal_in_r²SCAN": {"name": "GaN (wurtzite structure)", "axes_in_which_directions_are_indexed_Å": {"a": [3.188, 0.0, 0.0], "b": [-1.594, 2.761, 0.0], "c": [0.0, 0.0, 5.192]}, "volume_per_atom_Å³": 11.42, "masses_Da": {"Ga": 69.72, "N": 14.01}, "shortest_distance_between_the_supercell's_images_Å": 14.1, "the_struck_atom's_bonds_Å": {"Ga": [1.95, 1.95, 1.95, 1.96]}, "the_struck_atom's_Bader_charge": -1.6, "mean_Bader_charges": {"Ga": 1.6, "N": -1.6}}, "direction": {"name": "random direction 6, along [0.45 −1 0.55 0.56], 32° from pointing at a bonded neighbour", "unit_vector": [0.384, -0.765, 0.516], "atoms_near_its_line": [{"element": "Ga", "ahead_Å": 0.42, "aside_Å": 1.9}, {"element": "Ga", "ahead_Å": 1.65, "aside_Å": 1.04}, {"element": "N", "ahead_Å": 2.66, "aside_Å": 1.75}, {"element": "N", "ahead_Å": 2.73, "aside_Å": 1.65}, {"element": "N", "ahead_Å": 4.16, "aside_Å": 1.73}, {"element": "Ga", "ahead_Å": 4.4, "aside_Å": 1.14}]}, "threshold_displacement_energy_in_r²SCAN": {"for_any_lasting_damage": {"eV": 18.0, "between_eV": [17.2, 18.8]}, "for_a_vacancy_and_an_interstitial": {"eV": 18.0, "between_eV": [17.2, 18.8]}, "about": "Each is the middle of the two kicks that it lies between. The second needs an empty site: one that is left over when as many sites as possible are each given an atom of their own, within 0.8 of their shortest bond, or 0.65 for an atom of another element that has a nearer site. The second is usually sought up to three times the first, or 153 eV. The first also counts switched bonds and swapped atoms, if they cost over 0.5 eV. Either counts damage among any of the crystal's elements, and not only the struck one."}, "kicks_tried_in_r²SCAN": [{"kick_eV": 11.9, "outcome": "no damage: the crystal healed", "farthest_move_of_the_struck_atom_Å": 1.44, "most_kinetic_energy_of_another_atom_eV": 1.7, "fs": 139, "steps": 80, "drift_in_energy_as_percent_of_the_kick": 2.0}, {"kick_eV": 14.3, "outcome": "no damage: the crystal healed", "farthest_move_of_the_struck_atom_Å": 1.73, "most_kinetic_energy_of_another_atom_eV": 2.0, "fs": 189, "steps": 114, "drift_in_energy_as_percent_of_the_kick": 2.2}, {"kick_eV": 17.2, "outcome": "no damage: the crystal healed", "farthest_move_of_the_struck_atom_Å": 2.87, "most_kinetic_energy_of_another_atom_eV": 2.3, "fs": 569, "steps": 203, "drift_in_energy_as_percent_of_the_kick": 1.1}, {"kick_eV": 18.8, "outcome": "damage (empty sites: 1 N; atoms between sites or sharing one: 2 N)", "farthest_move_of_the_struck_atom_Å": 4.37, "most_kinetic_energy_of_another_atom_eV": 2.4, "stored_energy_eV": 8.22, "fs": 1077, "steps": 341, "drift_in_energy_as_percent_of_the_kick": -1.9}, {"kick_eV": 20.6, "outcome": "damage (empty sites: 1 N; atoms between sites or sharing one: 2 N)", "farthest_move_of_the_struck_atom_Å": 4.53, "most_kinetic_energy_of_another_atom_eV": 2.6, "stored_energy_eV": 8.4, "fs": 1098, "steps": 361, "drift_in_energy_as_percent_of_the_kick": -0.2}], "course_of_the_weakest_damaging_kick_in_r²SCAN": {"kick_eV": 18.8, "columns": ["fs", "the struck atom's distance from its site, Å", "its kinetic energy, eV", "the cell's potential energy, eV"], "rows": [[2.8, 0.44, 16.47, 2.31], [3.5, 0.55, 15.06, 3.71], [5.68, 0.83, 9.8, 8.69], [8.18, 1.07, 8.15, 9.05], [12.24, 1.39, 7.58, 8.38], [17.62, 1.8, 4.01, 11.34], [26.25, 2.4, 2.83, 12.97], [38.76, 2.98, 2.47, 13.2], [57.81, 3.65, 0.77, 13.24], [88.2, 4.3, 0.5, 14.56], [130.7, 3.72, 0.74, 13.66], [195.81, 4.28, 1.0, 12.28], [293.17, 4.01, 0.29, 12.93], [438.35, 3.84, 0.13, 11.71], [655.89, 3.83, 0.05, 10.48], [985.71, 4.01, 0.15, 9.37]], "highest_potential_energy": {"eV": 15.21, "as_percent_of_the_kick": 81, "fs": 95.2, "the_struck_atom's_distance_from_its_site_Å": 4.34}, "most_kinetic_energy_of_another_atom": {"element": "Ga", "eV": 2.43, "fs": 12.2}, "closest_approaches_Å": {"Ga–Ga": 2.56, "Ga–N": 1.36, "N–N": 1.29}, "error_of_the_PAW_files_for_two_free_atoms_that_close_as_percent_of_the_kick": {"Ga–N": 1.4, "N–N": 0.2}}, "what_it_leaves_in_r²SCAN": {"kick_eV": 18.8, "the_struck_atom_ends": "sharing a site of N with an atom of N, 4.1 Å from its start", "empty_sites": [{"element": "N", "from_the_struck_atom's_site_Å": 0.0}], "atoms_out_of_place": 2, "those_atoms": [{"atom": "the struck N (number 2)", "moved_Å": 4.06, "nearest_site": "N", "from_that_site_Å": 0.66, "from_the_nearest_empty_site_or_its_periodic_image_Å": 4.06, "shares_that_site_with_number": 67, "neighbours_Å": [["N", 1.44], ["Ga", 1.82], ["Ga", 1.82]]}, {"atom": "another N (number 67)", "moved_Å": 0.82, "nearest_site": "N", "from_that_site_Å": 0.82, "from_the_nearest_empty_site_or_its_periodic_image_Å": 5.13, "shares_that_site_with_number": 2, "neighbours_Å": [["N", 1.44], ["Ga", 1.84], ["Ga", 1.84], ["Ga", 2.29]]}], "atoms_that_took_a_like_atom's_site": 0, "stored_energy_eV": 8.22, "stored_as_percent_of_the_kick": 44}, "energies_by_method": {"about": "Single points in VASP, without spin, on the r²SCAN structures from the kick of 18.8 eV, each less the perfect cell's energy in the same method. They show how far the methods agree on the energies behind the threshold, and aren't thresholds themselves.", "potential_energy_of_its_highest_frame": {"r²SCAN": {"eV": 15.21}, "PBEsol": {"eV": 13.92, "percent_over_r²SCAN": -8.5}, "RPBE": {"eV": 14.45, "percent_over_r²SCAN": -5.0}, "HSE06": {"eV": 15.23, "percent_over_r²SCAN": 0.1}, "with_other_settings": {"r²SCAN on four k-points": {"eV": 15.31, "percent_over_r²SCAN": 0.7}}, "the_methods_agree_on_its_sign": true}, "energy_stored_in_the_relaxed_damage": {"r²SCAN": {"eV": 8.22}, "PBEsol": {"eV": 7.41, "percent_over_r²SCAN": -9.8}, "RPBE": {"eV": 7.74, "percent_over_r²SCAN": -5.8}, "HSE06": {"eV": 8.06, "percent_over_r²SCAN": -2.0}, "with_other_settings": {"r²SCAN on four k-points": {"eV": 8.35, "percent_over_r²SCAN": 1.6}}, "the_methods_agree_on_its_sign": true}, "spin": "In r²SCAN, a start from parallel moments on the atoms around the damage finds no lower state with spin."}, "projectiles_from_r²SCAN's_threshold_for_any_damage": {"about": "The least energy with which each could hand a free atom of this element 18.0 eV, in one head-on collision. These aren't a real ion's thresholds: it loses energy on its way in and pushes on several atoms at once, but in a compound can hand on more by way of another element's atom.", "ions_eV": {"H": 71.9, "He": 26.0, "B": 18.3, "F": 18.4, "Ar": 23.4, "As": 33.9, "Xe": 51.7}, "electron_keV": 104.0}, "structures": {"about": "Lengths are in Å, positions are Cartesian, and atoms are counted from 0.", "primitive_cell": {"symbols": ["Ga", "Ga", "N", "N"], "cell": [[3.1878, 0.0, 0.0], [-1.5939, 2.7608, 0.0], [0.0, 0.0, 5.1916]], "positions": [[0.0, 1.8405, 0.0001], [1.5939, 0.9203, 2.5959], [0.0, 1.8405, 1.956], [1.5939, 0.9203, 4.5518]]}, "struck_atom_of_the_primitive_cell": 2, "supercell_in_primitive_vectors": [[3, 3, -2], [-3, -3, -2], [1, 5, 0]], "struck_atom_of_the_supercell": {"number": 2, "starts_at": [-3.188, -3.681, -8.427]}, "supercell_after_the_kick_of_18.8_eV": {"symbols": ["Ga", "Ga", "N", "N", "Ga", "Ga", "N", "N", "Ga", "Ga", "N", "N", "Ga", "Ga", "N", "N", "Ga", "Ga", "N", "N", "Ga", "Ga", "N", "N", "Ga", "Ga", "N", "N", "Ga", "Ga", "N", "N", "Ga", "Ga", "N", "N", "Ga", "Ga", "N", "N", "Ga", "Ga", "N", "N", "Ga", "Ga", "N", "N", "Ga", "Ga", "N", "N", "Ga", "Ga", "N", "N", "Ga", "Ga", "N", "N", "Ga", "Ga", "N", "N", "Ga", "Ga", "N", "N", "Ga", "Ga", "N", "N", "Ga", "Ga", "N", "N", "Ga", "Ga", "N", "N", "Ga", "Ga", "N", "N", "Ga", "Ga", "N", "N", "Ga", "Ga", "N", "N", "Ga", "Ga", "N", "N", "Ga", "Ga", "N", "N", "Ga", "Ga", "N", "N", "Ga", "Ga", "N", "N", "Ga", "Ga", "N", "N", "Ga", "Ga", "N", "N", "Ga", "Ga", "N", "N", "Ga", "Ga", "N", "N", "Ga", "Ga", "N", "N", "Ga", "Ga", "N", "N", "Ga", "Ga", "N", "N", "Ga", "Ga", "N", "N", "Ga", "Ga", "N", "N", "Ga", "Ga", "N", "N", "Ga", "Ga", "N", "N", "Ga", "Ga", "N", "N", "Ga", "Ga", "N", "N", "Ga", "Ga", "N", "N", "Ga", "Ga", "N", "N", "Ga", "Ga", "N", "N", "Ga", "Ga", "N", "N", "Ga", "Ga", "N", "N", "Ga", "Ga", "N", "N", "Ga", "Ga", "N", "N", "Ga", "Ga", "N", "N"], "cell": [[4.7818, 8.2823, -10.3832], [-4.7818, -8.2823, -10.3832], [-4.7818, 13.8038, 0.0]], "positions": [[-3.18, -3.69, -10.42], [-1.59, -4.59, -7.79], [-2.74, -7.04, -6.18], [-1.52, -4.46, -5.86], [-4.78, -0.92, -10.38], [-3.19, -1.84, -7.77], [-4.77, -0.95, -8.42], [-3.19, -1.87, -5.84], [-6.37, 1.84, -10.37], [-4.78, 0.92, -7.78], [-6.37, 1.85, -8.41], [-4.77, 0.91, -5.83], [-7.96, 4.58, -10.4], [-6.39, 3.71, -7.76], [-7.98, 4.59, -8.45], [-6.39, 3.68, -5.81], [-1.58, -0.93, -15.57], [-0.03, -1.88, -12.93], [-1.6, -0.92, -13.6], [-0.01, -1.84, -10.99], [-1.58, -0.92, -10.36], [0.03, -1.82, -7.8], [-1.6, -0.94, -8.4], [0.03, -1.79, -5.84], [-1.58, -0.93, -5.2], [0.0, -1.84, -2.6], [-1.6, -0.92, -3.25], [0.0, -1.85, -0.65], [-3.24, 1.84, -15.55], [-1.64, 0.91, -12.92], [-3.22, 1.84, -13.6], [-1.61, 0.91, -10.98], [-3.19, 1.84, -10.36], [-1.59, 0.94, -7.78], [-3.2, 1.85, -8.41], [-1.6, 0.92, -5.83], [-3.19, 1.84, -5.19], [-1.6, 0.91, -2.61], [-3.19, 1.84, -3.23], [-1.59, 0.91, -0.65], [-4.78, 4.6, -10.37], [-3.2, 3.7, -7.77], [-4.8, 4.62, -8.42], [-3.2, 3.68, -5.82], [-4.8, 4.64, -5.18], [-3.19, 3.69, -2.59], [-4.79, 4.6, -3.23], [-3.17, 3.68, -0.63], [-6.34, 7.37, -10.45], [-4.77, 6.46, -7.79], [-6.31, 7.43, -8.53], [-4.64, 6.46, -5.84], [-0.2, 1.85, -15.45], [1.57, 0.9, -13.27], [-0.12, 1.9, -13.5], [1.6, 0.92, -11.13], [0.03, 1.83, -10.43], [1.59, 0.93, -7.79], [0.0, 1.84, -8.44], [1.59, 0.92, -5.84], [0.0, 1.84, -5.19], [1.59, 0.92, -2.59], [0.0, 1.84, -3.23], [1.6, 0.92, -0.64], [0.0, 1.83, -0.02], [1.66, 0.95, 2.45], [0.0, 1.84, 1.92], [1.22, 0.69, 5.25], [-1.6, 4.61, -15.55], [-0.02, 3.71, -12.92], [-1.61, 4.62, -13.61], [0.0, 3.7, -10.98], [-1.6, 4.61, -10.36], [-0.01, 3.68, -7.79], [-1.6, 4.61, -8.41], [-0.01, 3.67, -5.83], [-1.6, 4.61, -5.2], [-0.01, 3.69, -2.6], [-1.6, 4.6, -3.23], [0.01, 3.68, -0.62], [-3.18, 7.36, -15.58], [-1.6, 6.45, -12.98], [-3.19, 7.37, -13.63], [-1.58, 6.44, -11.02], [-3.17, 7.37, -10.39], [-1.59, 6.45, -7.78], [-3.17, 7.37, -8.44], [-1.55, 6.44, -5.83], [-3.11, 7.38, -5.18], [-1.6, 6.44, -2.59], [-3.17, 7.37, -3.22], [-1.59, 6.43, -0.63], [-4.81, 10.06, -15.58], [-3.19, 9.2, -12.99], [-4.8, 10.09, -13.62], [-3.18, 9.21, -11.03], [-4.76, 10.13, -10.38], [-3.19, 9.2, -7.79], [-4.79, 10.14, -8.43], [-3.17, 9.22, -5.83], [-4.73, 10.19, -5.19], [-3.19, 9.21, -2.6], [-4.78, 10.13, -3.24], [-3.18, 9.2, -0.64], [1.6, 4.56, -15.55], [3.18, 3.68, -12.98], [1.58, 4.59, -13.61], [3.19, 3.68, -11.03], [1.61, 4.6, -10.38], [3.18, 3.67, -7.8], [1.59, 4.6, -8.42], [3.16, 3.64, -5.84], [1.59, 4.6, -5.21], [3.17, 3.68, -2.61], [1.58, 4.6, -3.24], [3.19, 3.7, -0.65], [0.01, 7.35, -15.58], [1.59, 6.44, -12.99], [0.01, 7.35, -13.63], [1.61, 6.44, -11.03], [0.01, 7.36, -10.39], [1.59, 6.44, -7.79], [0.0, 7.36, -8.43], [1.6, 6.44, -5.83], [0.03, 7.37, -5.19], [1.59, 6.44, -2.6], [0.0, 7.37, -3.22], [1.6, 6.43, -0.62], [-1.58, 10.11, -15.57], [0.01, 9.19, -12.98], [-1.58, 10.1, -13.62], [0.01, 9.2, -11.03], [-1.58, 10.12, -10.38], [-0.01, 9.2, -7.79], [-1.6, 10.13, -8.42], [-0.03, 9.2, -5.83], [-1.59, 10.14, -5.19], [-0.03, 9.21, -2.58], [-1.6, 10.13, -3.23], [0.0, 9.2, -0.62], [-3.26, 12.68, -15.45], [-1.57, 11.93, -12.94], [-3.19, 12.74, -13.5], [-1.57, 11.95, -10.99], [-3.17, 12.92, -10.43], [-1.59, 11.98, -7.8], [-3.18, 12.9, -8.45], [-1.58, 11.97, -5.84], [-3.17, 12.9, -5.19], [-1.59, 11.97, -2.6], [-3.19, 12.89, -3.24], [-1.58, 11.96, -0.64], [3.2, 7.36, -10.39], [4.78, 6.43, -7.79], [3.19, 7.36, -8.43], [4.73, 6.34, -5.85], [1.6, 10.12, -10.38], [3.17, 9.2, -7.78], [1.59, 10.13, -8.43], [3.08, 9.19, -5.84], [0.02, 12.88, -10.37], [1.6, 11.96, -7.77], [0.02, 12.89, -8.42], [1.6, 11.96, -5.82], [0.01, 12.88, -5.19], [1.59, 11.97, -2.58], [0.0, 12.88, -3.24], [1.6, 11.96, -0.62], [-1.37, 15.78, -15.61], [0.0, 14.73, -12.98], [-1.54, 15.68, -13.67], [0.0, 14.72, -11.02], [-1.62, 15.63, -10.42], [-0.01, 14.73, -7.79], [-1.6, 15.64, -8.45], [0.0, 14.72, -5.83], [-1.6, 15.62, -5.19], [0.01, 14.72, -2.61], [-1.6, 15.64, -3.23], [0.03, 14.72, -0.66], [3.19, 12.88, -10.37], [4.79, 11.9, -7.74], [3.23, 12.87, -8.41], [4.77, 11.94, -5.8], [1.59, 15.65, -10.39], [3.18, 14.72, -7.78], [1.6, 15.64, -8.43], [3.19, 14.72, -5.83], [0.0, 18.4, -10.39], [1.59, 17.49, -7.79], [0.0, 18.39, -8.44], [1.6, 17.48, -5.83]]}}, "run_times": ["r²SCAN relaxation of the crystal's own cell in VASP (4 atoms): 282 s on 16 vCPUs (AMD EPYC).", "r²SCAN relaxation in VASP (192 atoms): 1,568 s on 32 vCPUs (AMD EPYC).", "a leg of a r²SCAN trajectory in VASP, 19 runs (192 atoms): 308 to 7,565 s each on 32 vCPUs (AMD EPYC, Intel Xeon).", "r²SCAN relaxation after a trajectory, in VASP, 2 runs (192 atoms): 742 to 1,164 s each on 32 vCPUs (AMD EPYC).", "single points in VASP (r²SCAN, PBEsol, RPBE), 3 runs (192 atoms): 422 to 608 s each on 32 vCPUs (AMD EPYC, Intel Xeon).", "single point in VASP (r²SCAN), 4 runs (192 atoms): 631 to 1,922 s each on 32 vCPUs (AMD EPYC, Intel Xeon).", "single points in VASP (r²SCAN, HSE06), 3 runs (192 atoms): 3,515 to 5,716 s each on 32 vCPUs (AMD EPYC).", "r²SCAN single point in VASP, with Bader's charges by critic2 (192 atoms): 369 s on 32 vCPUs (AMD EPYC)."]}